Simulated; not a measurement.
{"material": "amorphous Si₀.₆Al₀.₄O₁.₅₄N₀.₁₇ on GaN", "family": "amorphous insulators on GaN and silicon carbide", "design": {"channel": "GaN", "host": "Si", "guest": "Al", "share": 0.4, "nitrogen": 0.1}, "what": "one cell of amorphous Si₀.₆Al₀.₄O₁.₅₄N₀.₁₇", "formula": "Al18N8O69Si27", "method": "Quenched from the melt with the learned potential PET-MAD, which also gave the vibrations, and relaxed with its cell in r²SCAN (our DFT code). The gap with vibrations is from one snapshot, so its difference from the gap at rest is noisy. A gap is at Γ. It passes over one filled level for every 20 anions, and up to as many empty ones that are spread over fewer than ten atoms. The optical permittivity is from r²SCAN in VASP.", "check_against_measurements": {"summary": "Barriers for holes were compared with 18 photoemission values from three groups, mostly of simple oxides on GaN. A change of insulator within one group's values was 0.63 eV off, against 1.03 eV for predicting no change, but among the metal oxides alone it was hardly better than predicting no change. Barriers for electrons failed the same check (1.6 eV off, no better than no change), and oxynitrides, the interface's own dipole and the other properties are unchecked.", "properties": {"barrier for holes": {"bar": "missed, with an error in a change of 0.63 eV, where 0.5 was allowed and predicting no change gives 1.03", "least_change_taken_as_resolved": "0.65 eV"}}, "failed": {"barrier for electrons": "an error in a change of 1.63 eV, against a bar of 0.50 and 1.60 for predicting no change"}}, "known_limit": "Against 12 measured cases on GaN and SiC, ten of this method's conduction edges were within about 0.8 eV, as often high as low. MgO's was about 3 eV too low, and that of an oxide of Al and Ti 1.5 eV too high. So a change in the barrier for electrons between insulators was no better than predicting none.", "caveats": ["By our own rule, a cell is partly crystallised if its cations' strongest Bragg peak is over half a perfect crystal's. Glassy ones have 0.15 to 0.4 of it, and some lie between.", "The hybrid's gaps of these glasses can miss those of real films by about 2 eV either way. Silica's is 9.9 eV against a measured 8.9 (Afanas'ev and Stesmans, 2000), and MgO's barriers on GaN are 2.3 eV for holes and 0.1 for electrons, against a measured 1.2 and 2.8 (Supardan and colleagues, 2019)."], "quench_ps": 13.8, "partly_crystallised": false, "density_g_cm3": 2.467, "optical_permittivity_zz": 2.431, "gap_ev": {"r2scan": 4.406, "hse06": 5.414, "dielectric_dependent_pbe0": 7.721, "dielectric_dependent_pbe0_with_vibrations": 7.404}, "cations": {"Al": {"anions_around": 4.167, "median_bond_angstrom": 1.814}, "Si": {"anions_around": 4.0, "median_bond_angstrom": 1.628}}, "largest_force_left_ev_angstrom": 0.022, "structure_from_learned_potential": {"lattice_angstrom": [[11.864, 0.0, 0.0], [0.0, 11.864, 0.0], [0.0, 0.0, 11.864]], "sites_fractional": [["O", 0.5098, 0.2639, 0.5022], ["O", 0.581, 0.4579, 0.5986], ["O", 0.5646, 0.6262, 0.3401], ["Si", 0.0589, 0.8776, 0.9228], ["Si", 0.086, 0.7, 0.7357], ["Si", 0.5476, 0.9944, 0.7135], ["Al", 0.803, 0.9354, 0.7264], ["O", 0.3545, 0.9075, 0.4351], ["N", 0.2178, 0.5502, 0.3282], ["O", 0.7399, 0.6942, 0.4583], ["Si", 0.2149, 0.4208, 0.27], ["Si", 0.5297, 0.139, 0.0615], ["Si", 0.4847, 0.9312, 0.4721], ["Si", 0.7278, 0.7698, 0.9185], ["O", 0.6655, 0.3931, 0.3845], ["O", 0.5013, 0.9322, 0.8277], ["Al", 0.4661, 0.5608, 0.6021], ["O", 0.1632, 0.9674, 0.9122], ["Al", 0.9262, 0.4693, 0.7238], ["O", 0.3273, 0.1293, 0.4759], ["O", 0.1475, 0.5068, 0.5429], ["Si", 0.8607, 0.2566, 0.0932], ["Al", 0.7903, 0.3069, 0.4388], ["O", 0.0002, 0.1452, 0.6316], ["Al", 0.067, 0.2433, 0.1569], ["Si", 0.2493, 0.4834, 0.4571], ["Al", 0.2825, 0.8467, 0.3144], ["O", 0.7513, 0.3232, 0.1319], ["O", 0.4329, 0.236, 0.3052], ["O", 0.7199, 0.2038, 0.3487], ["O", 0.9526, 0.958, 0.9558], ["O", 0.8886, 0.5269, 0.1094], ["Al", 0.5639, 0.5555, 0.2172], ["O", 0.3826, 0.8065, 0.219], ["O", 0.0317, 0.143, 0.8628], ["O", 0.2526, 0.1764, 0.9113], ["O", 0.4419, 0.8049, 0.9993], ["Al", 0.6593, 0.3002, 0.2423], ["O", 0.8458, 0.1553, 0.0037], ["O", 0.4247, 0.5476, 0.7394], ["N", 0.1107, 0.5492, 0.992], ["O", 0.984, 0.9765, 0.2428], ["Si", 0.1362, 0.6712, 0.0638], ["Si", 0.4249, 0.3142, 0.1941], ["Si", 0.6035, 0.3608, 0.506], ["Si", 0.1599, 0.5448, 0.8598], ["O", 0.2275, 0.9865, 0.2937], ["Si", 0.9925, 0.027, 0.5637], ["O", 0.9236, 0.8386, 0.4058], ["O", 0.1053, 0.1751, 0.2956], ["O", 0.4765, 0.6282, 0.1173], ["O", 0.2049, 0.6629, 0.8028], ["O", 0.2392, 0.3581, 0.3912], ["O", 0.9292, 0.3058, 0.4227], ["Si", 0.8945, 0.9566, 0.3409], ["O", 0.6313, 0.6752, 0.8968], ["Si", 0.6062, 0.7063, 0.4443], ["Al", 0.2742, 0.2789, 0.8128], ["Si", 0.5403, 0.2345, 0.819], ["O", 0.4712, 0.9609, 0.6028], ["O", 0.8118, 0.7158, 0.0141], ["O", 0.0407, 0.5598, 0.7778], ["N", 0.1628, 0.7721, 0.3655], ["O", 0.4756, 0.4891, 0.9453], ["O", 0.1033, 0.3891, 0.1943], ["Al", 0.5669, 0.5912, 0.9929], ["O", 0.9208, 0.2079, 0.2083], ["O", 0.5283, 0.0573, 0.4015], ["O", 0.9641, 0.3312, 0.7575], ["O", 0.8094, 0.692, 0.2368], ["O", 0.3172, 0.3927, 0.1832], ["O", 0.6097, 0.1472, 0.1792], ["Si", 0.9058, 0.078, 0.9087], ["O", 0.577, 0.1842, 0.9439], ["N", 0.1126, 0.9668, 0.5184], ["O", 0.9078, 0.9407, 0.6215], ["Si", 0.1515, 0.0993, 0.9505], ["Al", 0.0169, 0.469, 0.0865], ["O", 0.6566, 0.8751, 0.9782], ["O", 0.8292, 0.0605, 0.8034], ["Al", 0.0699, 0.8181, 0.4817], ["O", 0.7953, 0.8156, 0.8122], ["O", 0.1694, 0.2557, 0.7169], ["N", 0.421, 0.3147, 0.8068], ["O", 0.532, 0.679, 0.5541], ["O", 0.722, 0.3171, 0.5699], ["Si", 0.1126, 0.6495, 0.3187], ["Al", 0.9706, 0.1896, 0.3518], ["O", 0.5717, 0.8424, 0.4213], ["Si", 0.4407, 0.1747, 0.4252], ["Al", 0.238, 0.0169, 0.4457], ["Al", 0.6594, 0.0744, 0.3073], ["Al", 0.1139, 0.0416, 0.2185], ["N", 0.0601, 0.7085, 0.5981], ["O", 0.0412, 0.8084, 0.8059], ["O", 0.371, 0.5018, 0.5083], ["Si", 0.4086, 0.4546, 0.8337], ["Al", 0.696, 0.4086, 0.6991], ["O", 0.9259, 0.0657, 0.4338], ["O", 0.5391, 0.3963, 0.2053], ["Si", 0.5253, 0.9056, 0.9592], ["O", 0.9736, 0.3267, 0.0495], ["N", 0.1188, 0.1183, 0.0847], ["O", 0.7636, 0.9742, 0.3094], ["O", 0.0778, 0.6416, 0.1838], ["O", 0.6701, 0.9611, 0.6743], ["Al", 0.8593, 0.6986, 0.3739], ["Si", 0.0291, 0.5805, 0.5297], ["O", 0.6713, 0.5676, 0.1093], ["O", 0.2701, 0.6875, 0.0711], ["O", 0.6438, 0.3122, 0.7881], ["Si", 0.3906, 0.7371, 0.1054], ["O", 0.2568, 0.4432, 0.8462], ["O", 0.9318, 0.5057, 0.5835], ["Si", 0.0402, 0.2243, 0.7349], ["Si", 0.8021, 0.6285, 0.1189], ["O", 0.7899, 0.4936, 0.7601], ["O", 0.5252, 0.1276, 0.7347], ["O", 0.4943, 0.0094, 0.0455], ["O", 0.4293, 0.2277, 0.0911], ["O", 0.0821, 0.7885, 0.0217], ["N", 0.9937, 0.6179, 0.3957]]}, "structure_after_r2scan": {"lattice_angstrom": [[11.948, -0.018, -0.064], [-0.018, 11.749, 0.08], [-0.064, 0.08, 11.795]], "sites_fractional": [["O", 0.5089, 0.2692, 0.4947], ["O", 0.5824, 0.4613, 0.5955], ["O", 0.5653, 0.6253, 0.3444], ["Si", 0.0571, 0.8762, 0.9217], ["Si", 0.0861, 0.6989, 0.7341], ["Si", 0.551, 0.9984, 0.7109], ["Al", 0.8025, 0.9383, 0.7249], ["O", 0.355, 0.9036, 0.4366], ["N", 0.2178, 0.5494, 0.33], ["O", 0.7408, 0.6953, 0.4612], ["Si", 0.2176, 0.4197, 0.2713], ["Si", 0.5291, 0.1399, 0.0605], ["Si", 0.4845, 0.9304, 0.4727], ["Si", 0.7241, 0.7706, 0.9198], ["O", 0.6701, 0.395, 0.383], ["O", 0.5055, 0.9372, 0.827], ["Al", 0.4673, 0.563, 0.6039], ["O", 0.1608, 0.9664, 0.9119], ["Al", 0.9255, 0.4685, 0.7232], ["O", 0.3292, 0.1277, 0.479], ["O", 0.1475, 0.5017, 0.5437], ["Si", 0.8611, 0.2583, 0.0923], ["Al", 0.7896, 0.3036, 0.4416], ["O", 0.0026, 0.1443, 0.6299], ["Al", 0.0664, 0.2441, 0.1566], ["Si", 0.2499, 0.4815, 0.4594], ["Al", 0.2834, 0.847, 0.3131], ["O", 0.7508, 0.3225, 0.1294], ["O", 0.4252, 0.2298, 0.2995], ["O", 0.7182, 0.2014, 0.351], ["O", 0.9514, 0.9558, 0.9542], ["O", 0.8874, 0.5262, 0.1099], ["Al", 0.5655, 0.5558, 0.2208], ["O", 0.3824, 0.808, 0.2178], ["O", 0.0315, 0.1429, 0.8627], ["O", 0.2518, 0.1741, 0.9105], ["O", 0.4393, 0.8053, 0.9962], ["Al", 0.6605, 0.2987, 0.2405], ["O", 0.8482, 0.1551, 0.0039], ["O", 0.4278, 0.5493, 0.7422], ["N", 0.1119, 0.5471, 0.9908], ["O", 0.9847, 0.975, 0.2427], ["Si", 0.1382, 0.6686, 0.0625], ["Si", 0.4241, 0.3147, 0.1911], ["Si", 0.6049, 0.3638, 0.5035], ["Si", 0.1608, 0.543, 0.8592], ["O", 0.2292, 0.9883, 0.2946], ["Si", 0.994, 0.0247, 0.5636], ["O", 0.9242, 0.837, 0.407], ["O", 0.1042, 0.1754, 0.2974], ["O", 0.4776, 0.629, 0.1194], ["O", 0.205, 0.6631, 0.8022], ["O", 0.2443, 0.3555, 0.3934], ["O", 0.927, 0.3059, 0.4245], ["Si", 0.8947, 0.9559, 0.3395], ["O", 0.6289, 0.6742, 0.8979], ["Si", 0.6079, 0.7082, 0.4467], ["Al", 0.2735, 0.2793, 0.8123], ["Si", 0.5406, 0.2369, 0.8179], ["O", 0.4718, 0.9598, 0.6035], ["O", 0.8097, 0.7168, 0.0154], ["O", 0.0422, 0.5575, 0.7763], ["N", 0.1611, 0.7731, 0.3593], ["O", 0.4734, 0.4863, 0.9505], ["O", 0.1051, 0.3889, 0.1964], ["Al", 0.5657, 0.5893, 0.9953], ["O", 0.9207, 0.2088, 0.2093], ["O", 0.5271, 0.0579, 0.4021], ["O", 0.9593, 0.3282, 0.7567], ["O", 0.8088, 0.6902, 0.2391], ["O", 0.3174, 0.3947, 0.1822], ["O", 0.6079, 0.1483, 0.1801], ["Si", 0.9059, 0.0787, 0.908], ["O", 0.5786, 0.1811, 0.9419], ["N", 0.1131, 0.9654, 0.518], ["O", 0.9091, 0.9395, 0.6235], ["Si", 0.1504, 0.0987, 0.9517], ["Al", 0.0176, 0.4731, 0.0911], ["O", 0.6539, 0.8745, 0.9823], ["O", 0.8293, 0.064, 0.8013], ["Al", 0.0712, 0.8168, 0.4776], ["O", 0.7896, 0.8187, 0.8131], ["O", 0.1664, 0.2608, 0.7172], ["N", 0.4195, 0.3134, 0.8066], ["O", 0.5328, 0.6834, 0.5566], ["O", 0.7198, 0.3158, 0.572], ["Si", 0.1121, 0.6477, 0.317], ["Al", 0.9713, 0.1914, 0.3532], ["O", 0.573, 0.845, 0.4195], ["Si", 0.4392, 0.1751, 0.4235], ["Al", 0.2391, 0.0156, 0.4474], ["Al", 0.6584, 0.0711, 0.3084], ["Al", 0.1134, 0.0418, 0.2206], ["N", 0.0625, 0.7065, 0.5955], ["O", 0.0393, 0.8055, 0.8053], ["O", 0.3696, 0.504, 0.5129], ["Si", 0.4094, 0.4535, 0.8358], ["Al", 0.6962, 0.4122, 0.6985], ["O", 0.9263, 0.0644, 0.4333], ["O", 0.5385, 0.3954, 0.208], ["Si", 0.5243, 0.9073, 0.9597], ["O", 0.9739, 0.3293, 0.0498], ["N", 0.1173, 0.1188, 0.0853], ["O", 0.7644, 0.973, 0.3075], ["O", 0.0781, 0.6328, 0.181], ["O", 0.6718, 0.9666, 0.6686], ["Al", 0.8593, 0.697, 0.3766], ["Si", 0.0309, 0.577, 0.5286], ["O", 0.6707, 0.5665, 0.1125], ["O", 0.2708, 0.686, 0.0715], ["O", 0.6395, 0.323, 0.7933], ["Si", 0.3909, 0.7374, 0.1049], ["O", 0.258, 0.4426, 0.8464], ["O", 0.9325, 0.5036, 0.5818], ["Si", 0.0393, 0.2244, 0.7339], ["Si", 0.8009, 0.6275, 0.1207], ["O", 0.7915, 0.4979, 0.7573], ["O", 0.5311, 0.1333, 0.7284], ["O", 0.4917, 0.0094, 0.0472], ["O", 0.4309, 0.232, 0.0851], ["O", 0.0818, 0.787, 0.023], ["N", 0.9945, 0.616, 0.3937]]}, "run_times": ["r²SCAN and HSE06 on the channel's crystal in our DFT code (4 atoms): 11 s on 16 vCPUs (Intel Xeon).", "melt, quench and vibrations of the glass with PET-MAD, 6 runs (122 atoms): 3,260 to 3,949 s each on 4 vCPUs (AMD EPYC).", "r²SCAN relaxation of the glass in our DFT code, 6 runs (122 atoms): 110 to 464 s each on 16 vCPUs (AMD EPYC, Intel Xeon).", "levels of the glass in our DFT code, once with HSE06 and twice with dielectric-dependent PBE0, 6 runs (122 atoms): 209 to 330 s each on 16 vCPUs (AMD EPYC, Intel Xeon).", "melt and quench of the insulator on the channel with PET-MAD, 10 runs (304 atoms): 671 to 2,157 s each on 16 vCPUs (AMD EPYC, Intel Xeon).", "r²SCAN relaxation of the stack in our DFT code, 10 runs (394 atoms): 447 to 1,573 s each on 16 vCPUs (AMD EPYC, Intel Xeon)."]}